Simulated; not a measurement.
{"reaction": "[Pt(OH)₄(H₂O)₂] + C₂H₂O₄ ⇌ [Pt(C₂O₄)(OH)₂(H₂O)₂] + 2 H₂O", "what": "Exchange of hydroxide, oxide or water for C₂H₂O₄, to give Pt(IV) with 1 × oxalate, at a net charge of 0", "ligand": {"name": "oxalate", "as_a_neutral_molecule": "C₂H₂O₄", "SMILES_without_its_movable_protons,_and_with_its_donors_numbered": "[O-:1]C(=[O:2])C([O-:3])=[O:4]"}, "about": "An equilibrium in water at 25 °C and infinite dilution, of the sort that decides what wet etches, cleans and polishes dissolve and keep in solution. A complex here has one central atom, and is given in its lowest form found, with whatever number of bound waters that has. Ions and ligands are crossed to fill series, so many of these species would really precipitate, polymerise or react further, or form too slowly to be seen, and none of that is considered.", "series": ["Exchange of hydroxide, oxide or water for C₂H₂O₄, to give M(IV) with 1 × oxalate, at a net charge of 0", "Exchange of hydroxide, oxide or water for L, with a charge of 0, to give Pt(IV) with 1 × L, at a net charge of 0", "Exchange of hydroxide, oxide or water for C₂H₂O₄, to give Pt(IV) with n × oxalate, at a net charge of 0", "Exchange of hydroxide, oxide or water for C₂H₂O₄, to give Pt(IV) with 1 × oxalate, at a net charge of q"], "method": {"solvent": "There are two models of the water, both inside a continuum. The fuller one gives each solute 12 explicit outer waters, beyond any that are bound to its centre. The other has no outer waters. The continuum has no hydrogen bonds, and hydrates small or highly charged ions too weakly, so without outer waters a reaction that neutralises charge is often too favourable by many powers of ten.", "structures": "The learned potential OrbMol-v2, with a cheap continuum and corrections from DFT, searched the number of bound waters, the donors, the protons' places, the shape and the conformation. The lowest forms were then relaxed in B3LYP-D4 by PySCF, in C-PCM water with SMD's radii, with def2-SVP on H to F, def2-TZVP on heavier atoms (less the main groups' f functions), and diffuse functions on N, chalcogens and halogens. They were ranked by their free energy in ωB97M-V, the main method, less 8 kJ/mol for each bound water, which is our estimate of its gain from outer waters. The lowest was given outer waters, as were any close second and any likely form with one or two more bound waters, which may last only among outer ones. The lowest of those was then taken, by that method and the potential's vibrations, or by DFT's own where those were in doubt. It's used in every method. The model with no outer waters uses the form from which that cluster was begun, which needn't be its own lowest. Except under its clusters, a species is described below as it is with no outer waters.", "outer_waters": "The learned potential searched about 250 arrangements of the outer waters on that form, and B3LYP-D4 relaxed the whole of the likeliest cluster in which the solute keeps its protons and ligands. Its vibrations are from one-sided differences of DFT's forces, less the potential's estimate of their anharmonic error. A solute X has the chemical potential of X(H₂O)₁₂, less that of (H₂O)₁₂ at a twelfth of the liquid's concentration. One minimum so stands for the liquid's many arrangements. Bound waters may come off as it relaxes, which leaves more than 12 outer ones, and those further ones are subtracted at water's own chemical potential. The solute's conformation isn't searched again among the waters, so it may keep an inner hydrogen bond that they would really open. A free ligand, or an ion with only water's ligands, usually has the mean of two or three independent searches. Any CCSD(T) value with outer waters is ωB97M-V's, plus what CCSD(T) changes in the reaction without them, in which each proton is for this counted as H₃O⁺ less H₂O. There is none if a species has another form among the waters.", "free_energies": "All methods share the terms for nuclear motion: a rigid rotor with B3LYP-D4's unscaled harmonic vibrations, from differences of its forces, with Grimme's free-rotor entropy for modes under about 100 cm⁻¹. Small imaginary wavenumbers, which waters' nearly free turns often give, count as real. The terms include the spin's multiplicity and the symmetry number, which for a complex and its clusters is that of its donors on the nearest ideal polyhedron, halved if it's chiral and its ligand isn't. A linear complex has the whole molecule's, if that is larger. Other forms, conformers and orbital degeneracy aren't counted. Solutes are at 1 mol/L, and water is the pure liquid.", "energies": "Final energies are single points by PySCF, in the def2-TZVPD basis with density fitting, in SMD's continuum of water at 25 °C, with SMD18's radii for Br and I and at least 2 Å for each metal. Elements past Kr have def2's scalar-relativistic core potentials, and there is no other relativity, no spin–orbit coupling and no counterpoise correction. The second continuum is C-PCM, with 1.2 times the van der Waals radii (1.32 Å for H, and at least 2.4 Å for metals) and no surface tensions. The values in a vacuum are on the same structures. There most ions with two or more negative charges don't bind their last electrons, which only the basis holds in. CCSD(T) is a composite estimate of its basis limit in a vacuum, with ωB97M-V's solvation energy added: Hartree–Fock in quadruple zeta, MP2's correlation extrapolated from triple and quadruple zeta (both by PySCF), and Psi4's DLPNO-CCSD(T) less its local MP2 in triple zeta, with its normal cut-offs, but for a tight one on pairs and looser ones on triples. The bases are jun-cc-pV(n+d)Z for H, B to F and Al to Cl, cc-pwCVnZ for the d block, and aug-cc-pwCVnZ less its highest diffuse shell for the heavier p block, with core potentials from Cu on. The d block's outer cores and the heavier p block's d shells are correlated, and other cores are frozen. On 14 small reactions of ours, the local approximation was 0.014 eV (0.6% of their mean size) from canonical CCSD(T) on average, and at most 0.04 eV (3%), and bound every complex a little too weakly.", "water": "With outer waters, a water molecule's chemical potential is the step from (H₂O)₁₂ to (H₂O)₁₃, by the means of about 16 searches of each. Without them, it's that of one molecule in the continuum, at 55.34 mol/L.", "properties": "Charges, spins and Wiberg's bond orders are of ωB97M-V's orbitals in SMD, in intrinsic atomic orbitals that are built on the free atoms' Hartree–Fock orbitals. The frontier levels are that calculation's too, where the lowest empty one is often a diffuse state, and the dipole is about the centre of mass.", "tests": "Of 464 species that were searched again with twice the starts, 13 came out over 14 kJ/mol lower with outer waters, which is 2.5 powers of ten in a constant, and 13 as much higher. The largest fall was 25 kJ/mol. Of 925 searches of outer waters on ions that had several, 1 ended over 25 kJ/mol above their middle one, or the lower of two. Such a stray is left out, but wouldn't be noticed in a complex with a ligand, which nearly always has only one. In 189 reactions with no outer waters, ωB97M-V/def2-QZVPPD was 2.9 kJ/mol from the main method on average (4.2% of their free energies' mean size). In 189 reactions with no outer waters, ωB97M-V by Psi4 was 0.9 kJ/mol from the main method on average (1.3% of their free energies' mean size).", "runs": "The runs below include those on rival forms, whose warnings needn't apply to the forms that are used."}, "results": [{"model": "with 12 outer waters", "equation": "[Pt(OH)₄(H₂O)₂] + C₂H₂O₄ ⇌ [Pt(C₂O₄)(OH)₂(H₂O)₂] + 2 H₂O", "known_error": "We found too few measured constants of this sort to check it. As a rough guide, this is the check of our binding constants. Against 553 binding constants that were measured, or follow from measured constants, ωB97M-V's values with 12 outer waters were 2.5 powers of ten off on average (50% of their mean size), with a mean error of +1.8.", "scatter": "Independent searches of one solute's outer waters scatter by about 6 kJ/mol, which here is a standard deviation of about 1.3 in the value.", "log₁₀ K of exchange": {"ωB97M-V": 7.2, "PBE0-D3(BJ)": 8.5, "r²SCAN-D4": 7.1, "CCSD(T)": 8.7}, "agreement": "The 4 methods agree in sign, and span 1.6, or 22% of ωB97M-V's value. They share the structures and the model of the water, whose errors aren't in that spread."}, {"model": "with no outer waters", "equation": "[Pt(OH)₄(H₂O)₂] + C₂H₂O₄ ⇌ [Pt(C₂O₄)(OH)₂(H₂O)₂] + 2 H₂O", "known_error": "We found too few measured constants of this sort to check it. As a rough guide, this is the check of our binding constants. Against 553 binding constants that were measured, or follow from measured constants, ωB97M-V's values with no outer waters were 9.3 powers of ten off on average (185% of their mean size), with a mean error of +9.3.", "log₁₀ K of exchange": {"ωB97M-V": 13.2, "PBE0-D3(BJ)": 13.9, "r²SCAN-D4": 14.0, "LC-ωPBE-D3(BJ)": 14.2, "CCSD(T)": 14.6}, "agreement": "The 5 methods agree in sign, and span 1.4, or 11% of ωB97M-V's value. They share the structures and the model of the water, whose errors aren't in that spread.", "in_another_continuum": {"ωB97M-V in C-PCM": 12.6}}], "free_energy's_parts_kJ_per_mol": {"ωB97M-V energy in a vacuum": 16.5, "ωB97M-V SMD solvation": -79.0, "B3LYP-D4 nuclear motion, with spin and symmetry": -12.6, "total with no outer waters": -75.1, "ωB97M-V change to the model with outer waters": 33.8, "total with 12 outer waters": -41.3}, "species": [{"species": "[Pt(OH)₄(H₂O)₂]", "spin": "singlet", "spins_tried": ["singlet"], "coordination_number": 6, "shape": "octahedral", "opposite_each_other": ["H₂O and OH", "H₂O and OH", "OH and OH"], "bonds_to_the_centre": [{"donor": "OH", "B3LYP-D4_lengths_Å": [1.96, 1.961, 2.013, 2.013], "ωB97M-V_bond_orders": [0.61, 0.61, 0.46, 0.46]}, {"donor": "H₂O", "B3LYP-D4_lengths_Å": [2.11, 2.11], "ωB97M-V_bond_orders": [0.27, 0.27]}], "ωB97M-V_charges_e": {"Pt": 1.73, "H₂O, on average": 0.2, "OH, on average": -0.53}, "most_positive_proton": {"on": "O", "ωB97M-V_charge_e": 0.446, "B3LYP-D4_bond_length_Å": 0.976}, "ωB97M-V_levels_eV": {"highest filled": -9.927, "lowest empty": 0.267}, "ωB97M-V_dipole_D": 5.08, "ωB97M-V_SMD_solvation_energy_kJ_per_mol": -150.3, "CCSD_T1_diagnostic": 0.0178, "B3LYP-D4_zero_point_energy_kJ_per_mol": 275.7, "symmetry_number": 2, "searched": {"relaxations by the learned potential": 264, "constitutions ranked by DFT": 6, "forms that DFT began to relax": 5}, "its_clusters_with_outer_waters": [{"hydrogen_bonds_given_to_the_outer_waters": 7, "hydrogen_bonds_taken_from_them": 9, "ωB97M-V_charge_on_them_e": -0.14, "B3LYP-D4_bonds_to_the_centre_Å": {"OH": [1.979, 1.993, 2.022, 2.022], "H₂O": [2.074, 2.089]}, "ωB97M-V_chemical_potential_less_that_with_no_outer_waters_kJ_per_mol": -37.2}, {"hydrogen_bonds_given_to_the_outer_waters": 7, "hydrogen_bonds_taken_from_them": 8, "ωB97M-V_charge_on_them_e": -0.11, "B3LYP-D4_bonds_to_the_centre_Å": {"OH": [1.987, 1.99, 2.021, 2.023], "H₂O": [2.07, 2.08]}, "ωB97M-V_chemical_potential_less_that_with_no_outer_waters_kJ_per_mol": -41.6}, {"hydrogen_bonds_given_to_the_outer_waters": 5, "hydrogen_bonds_taken_from_them": 8, "ωB97M-V_charge_on_them_e": -0.11, "B3LYP-D4_bonds_to_the_centre_Å": {"OH": [1.981, 1.986, 2.012, 2.028], "H₂O": [2.068, 2.076]}, "ωB97M-V_chemical_potential_less_that_with_no_outer_waters_kJ_per_mol": -37.9}]}, {"species": "C₂H₂O₄", "spin": "singlet", "the_ligands'_movable_protons_are_on": {"carboxyl O": 2}, "most_positive_proton": {"on": "O", "ωB97M-V_charge_e": 0.444, "B3LYP-D4_bond_length_Å": 0.978}, "ωB97M-V_most_negative_donor's_charge_e": -0.55, "ωB97M-V_levels_eV": {"highest filled": -10.83, "lowest empty": 0.26}, "ωB97M-V_dipole_D": 4.28, "ωB97M-V_SMD_solvation_energy_kJ_per_mol": -45.9, "CCSD_T1_diagnostic": 0.0162, "B3LYP-D4_zero_point_energy_kJ_per_mol": 126.8, "symmetry_number": 1, "searched": {"relaxations by the learned potential": 176, "constitutions ranked by DFT": 1, "forms that DFT began to relax": 4}, "its_clusters_with_outer_waters": [{"hydrogen_bonds_given_to_the_outer_waters": 2, "hydrogen_bonds_taken_from_them": 3, "ωB97M-V_charge_on_them_e": 0.19, "ωB97M-V_chemical_potential_less_that_with_no_outer_waters_kJ_per_mol": -1.9}, {"hydrogen_bonds_given_to_the_outer_waters": 2, "hydrogen_bonds_taken_from_them": 2, "ωB97M-V_charge_on_them_e": 0.16, "ωB97M-V_chemical_potential_less_that_with_no_outer_waters_kJ_per_mol": -6.9}, {"hydrogen_bonds_given_to_the_outer_waters": 2, "hydrogen_bonds_taken_from_them": 4, "ωB97M-V_charge_on_them_e": 0.23, "ωB97M-V_chemical_potential_less_that_with_no_outer_waters_kJ_per_mol": -8.8}]}, {"species": "[Pt(C₂O₄)(OH)₂(H₂O)₂]", "spin": "singlet", "spins_tried": ["singlet"], "coordination_number": 6, "shape": "octahedral", "opposite_each_other": ["H₂O and OH", "H₂O and carboxyl O of C₂O₄", "OH and carboxyl O of C₂O₄"], "bonds_to_the_centre": [{"donor": "carboxyl O of C₂O₄", "B3LYP-D4_lengths_Å": [1.982, 2.048], "ωB97M-V_bond_orders": [0.49, 0.35]}, {"donor": "OH", "B3LYP-D4_lengths_Å": [1.954, 1.979], "ωB97M-V_bond_orders": [0.63, 0.55]}, {"donor": "H₂O", "B3LYP-D4_lengths_Å": [2.063, 2.107], "ωB97M-V_bond_orders": [0.33, 0.27]}], "ωB97M-V_charges_e": {"Pt": 1.74, "C₂O₄": -1.26, "OH, on average": -0.47, "H₂O, on average": 0.23}, "most_positive_proton": {"on": "O", "ωB97M-V_charge_e": 0.457, "B3LYP-D4_bond_length_Å": 0.978}, "ωB97M-V_levels_eV": {"highest filled": -10.383, "lowest empty": -0.396}, "ωB97M-V_dipole_D": 19.58, "ωB97M-V_SMD_solvation_energy_kJ_per_mol": -213.5, "CCSD_T1_diagnostic": 0.0197, "B3LYP-D4_zero_point_energy_kJ_per_mol": 278.3, "symmetry_number": 0.5, "searched": {"relaxations by the learned potential": 220, "constitutions ranked by DFT": 13, "forms that DFT began to relax": 9}, "other_forms": [{"form": "[Pt(C₂HO₄)(OH)₃(H₂O)₂]", "spin": "singlet", "shape": "octahedral", "donors": {"carboxyl O of C₂HO₄": 1, "OH": 3, "H₂O": 2}, "the_ligands'_movable_protons_are_on": {"carboxyl O": 1}, "free_energy_above_it_with_no_outer_waters_kJ_per_mol": {"ωB97M-V": 29.7, "PBE0-D3(BJ)": 29.3, "r²SCAN-D4": 29.2, "LC-ωPBE-D3(BJ)": 33.7}}], "B3LYP-D4_harmonic_wavenumbers_cm⁻¹": "63 76 80 135 147 154 170 178 186 214 225 242 253 271 299 350 394 424 460 470 579 590 604 620 665 719 812 822 836 869 910 1030 1063 1258 1370 1597 1599 1726 1755 3658 3684 3725 3734 3756 3762", "B3LYP-D4_atoms_Å": "Pt 0.000 0.000 0.000; O 0.958 1.504 -0.867; C 1.606 1.164 -1.956; O 2.239 1.959 -2.623; C 1.525 -0.344 -2.340; O 0.827 -1.080 -1.531; O 2.100 -0.757 -3.335; O -0.780 1.066 1.473; O 1.723 -0.360 1.158; O -1.563 0.315 -1.131; O -0.954 -1.613 0.862; H -0.522 1.991 1.324; H 1.650 0.085 2.023; H 1.846 -1.308 1.355; H -2.124 0.929 -0.626; H -1.741 -1.859 0.336; H -1.290 -1.387 1.752", "its_clusters_with_outer_waters": [{"hydrogen_bonds_given_to_the_outer_waters": 6, "hydrogen_bonds_taken_from_them": 5, "ωB97M-V_charge_on_them_e": 0.27, "B3LYP-D4_bonds_to_the_centre_Å": {"carboxyl O of C₂O₄": [1.997, 2.035], "OH": [1.985, 2.002], "H₂O": [2.047, 2.057]}, "ωB97M-V_chemical_potential_less_that_with_no_outer_waters_kJ_per_mol": -29.0}], "the_first_cluster's_B3LYP-D4_atoms_Å": "Pt 0.000 0.000 0.000; O 1.813 0.651 -0.525; C 2.360 -0.044 -1.486; O 3.457 0.202 -1.953; C 1.515 -1.245 -2.013; O 0.355 -1.395 -1.439; O 1.946 -1.971 -2.892; O -0.303 1.426 1.372; O 0.902 -1.286 1.328; O -0.815 1.144 -1.403; O -1.831 -0.785 0.469; H 0.536 1.618 1.856; H 1.286 -0.874 2.183; H 0.307 -2.059 1.592; H -0.464 2.047 -1.271; H -2.562 -0.306 -0.077; H -2.021 -0.616 1.435; O 3.932 6.122 1.357; H 4.149 6.672 0.587; H 3.279 6.644 1.850; O -0.258 -0.772 5.090; H -0.372 -0.170 5.841; H -0.934 -0.492 4.429; O 1.934 -0.352 3.490; H 2.022 0.612 3.309; H 1.201 -0.441 4.148; O -1.913 0.013 3.018; H -1.308 0.675 2.590; H -2.712 0.507 3.257; O -4.619 2.358 0.622; H -3.819 2.690 1.104; H -5.147 1.899 1.292; O 2.999 3.598 0.631; H 2.140 3.714 0.170; H 3.300 4.505 0.866; O -0.565 -3.381 1.866; H -0.744 -3.644 0.926; H -1.428 -3.125 2.228; O 0.385 3.587 -0.391; H -0.148 4.395 -0.335; H 0.088 3.031 0.359; O -3.409 0.544 -1.030; H -2.572 0.987 -1.321; H -3.883 1.207 -0.467; O -2.322 3.264 1.771; H -2.367 3.351 2.735; H -1.613 2.598 1.610; O -0.779 -3.904 -0.804; H -1.676 -3.953 -1.168; H -0.418 -3.056 -1.138; O 1.960 2.282 2.739; H 1.708 2.949 3.395; H 2.420 2.781 2.008"}], "run_times": ["a search by a learned potential (OrbMol-v2, with a cheap continuum), with single points by B3LYP-D4 in C-PCM water in PySCF, 3 runs (3 to 15 atoms): 18 to 106 s each on 8 vCPUs (AMD EPYC).", "relaxation of the likeliest forms by B3LYP-D4 in C-PCM water, in PySCF, 2 runs (15 to 20 atoms): 292 to 669 s each on 8 vCPUs (AMD EPYC, Intel Xeon).", "a search by a learned potential (OrbMol-v2, with a cheap continuum), with single points and forces by B3LYP-D4 in C-PCM water in PySCF (15 atoms): 138 s on 8 vCPUs (AMD EPYC).", "relaxation of the likeliest forms by B3LYP-D4 in C-PCM water, in PySCF, 2 runs (3 to 8 atoms): 17 to 76 s each on 4 vCPUs (AMD EPYC).", "vibrations by B3LYP-D4 in C-PCM water, in PySCF, 2 runs (3 to 8 atoms): 5 to 92 s each on 4 vCPUs (AMD EPYC).", "def2-TZVPD single points in PySCF, in four functionals in SMD water, and in ωB97M-V also in C-PCM and a vacuum, 13 runs (3 to 20 atoms): 11 to 879 s each on 4 vCPUs (AMD EPYC, Intel Xeon).", "vibrations by B3LYP-D4 in C-PCM water, in PySCF, 3 runs (15 to 20 atoms): 176 to 591 s each on 16 vCPUs (AMD EPYC).", "a search of outer waters by a learned potential (OrbMol-v2, with a cheap continuum), 7 runs (44 to 53 atoms): 462 to 1,293 s each on 32 vCPUs (AMD EPYC, Intel Xeon).", "relaxation with outer waters by B3LYP-D4 in C-PCM water, in PySCF, 7 runs (44 to 53 atoms): 292 to 1,630 s each on 16 vCPUs (AMD EPYC, Intel Xeon).", "vibrations with outer waters by B3LYP-D4 in C-PCM water, in PySCF, 11 runs (44 to 53 atoms): 1,257 to 2,845 s each on 32 vCPUs (AMD EPYC, Intel Xeon).", "def2-TZVPD single points in PySCF, in three functionals in SMD water, 6 runs (44 to 51 atoms): 649 to 1,348 s each on 16 vCPUs (AMD EPYC, Intel Xeon).", "a search by a learned potential (OrbMol-v2, with a cheap continuum), with single points and forces by B3LYP-D4 in C-PCM water in PySCF (20 atoms): 277 s on 16 vCPUs (AMD EPYC).", "def2-TZVPD single points in PySCF, in three functionals in SMD water (53 atoms): 1,292 s on 32 vCPUs (AMD EPYC)."]}